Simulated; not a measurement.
{"formula": "Ba2SrYSe4", "space_group": "P2/m", "property": "orbital make-up of the electronic states", "method": {"name": "r²SCAN+rVV10, with Löwdin's projections of the states", "program": "our DFT code", "known_error": "In our tests on 61 crystals, our DFT code and VASP agreed within 0.05 eV on a centre and 1 point on a share nine times in ten, but another choice of orbitals often changes a share by 10 to 60% of itself, and typically moves a centre by 0.1 eV, or by 0.3 for an early metal's d and 0.7 for a metal's p."}, "notes": ["Our DFT code projects the states on free atoms' orbitals, made orthogonal by Löwdin's method, and our own script averages over energy, so counts and shares are approximate.", "A shell's centre is the mean energy of the middle 80% of its filled states, over all its element's atoms, and its marks are the means around their 10% and 90% points. Its count includes its share of the bonds, so a formally empty shell has one too.", "Energies are from the Fermi level, and states are counted down to −17 eV. A shell may have gaps between its marks, so its centre is a mean and needn't be a level. Weight in a distant band can pull a mark far out, and the centre too.", "Densities of states are of both spins, and are converged to about 5%, except beside narrow peaks and in dips. Those at the Fermi level are averaged over about 0.1 eV, so beside a steep edge they take in its tail.", "The rest of the states lies in shells that aren't named, such as most elements' outer s, or in no orbital, as between the atoms. Most metals' empty p shells aren't projected on, so their neighbours' counts and shares take in part of that weight.", "The empty d shells of Ba and Sr are projected on for the shares, and not for the counts.", "The d shells of Ba, Sr and Y are wide enough to take in part of the neighbours' states, so their weight in the filled states and at the Fermi level can be too high.", "These states are calculated without spin–orbit coupling, which would split Ba 5p and Se 4p."], "structure": {"cell": {"a": 7.625, "b": 4.381, "c": 7.764, "beta": 108.9}, "sites": [["Ba", "1a", 0, 0, 0], ["Ba", "1e", 0.5, 0.5, 0], ["Sr", "1f", 0, 0.5, 0.5], ["Y", "1g", 0.5, 0, 0.5], ["Se", "2m", 0.2552, 0, 0.7243], ["Se", "2n", 0.2718, 0.5, 0.2813]], "relaxed_in": "r²SCAN+rVV10", "starting_structure": "a calculated one from the Alexandria database"}, "values": {"filled_shells": {"Ba 5p": {"electrons_per_atom": 6.0, "centre_eV": -14.54, "lower_mark_eV": -15.3, "upper_mark_eV": -13.4}, "Y 4d": {"electrons_per_atom": 1.9, "centre_eV": null, "lower_mark_eV": null, "upper_mark_eV": -0.3}, "Se 4p": {"electrons_per_atom": 5.2, "centre_eV": -4.02, "lower_mark_eV": -5.0, "upper_mark_eV": -3.3}}, "states_at_the_fermi_level_per_eV_per_atom": 0.26, "mean_states_per_eV_per_atom_in_ranges_from_the_fermi_level": {"−1.5 to 0 eV": 0.083, "−0.3 to 0 eV": 0.23, "0 to 0.3 eV": 0.34, "0 to 1.5 eV": 0.53}, "shares_at_the_fermi_level_percent": {"Ba 5d": 44, "Y 4d": 34, "Sr 4d": 10, "Se 4p": 7, "the rest": 5}, "states_at_the_fermi_level_per_eV_per_atom_of_its_element": {"Ba 5d": 0.46, "Sr 4d": 0.21, "Y 4d": 0.7, "Se 4p": 0.034}}, "ground_state": {"method": "r²SCAN+rVV10", "program": "our DFT code", "energy_above_hull_meV_per_atom": 26, "magnetic_order": "none"}, "notes_on_the_results": {"notes": ["Part of Y 4d lies far down, among the s bands, which pull its lower mark down to −11.3 eV, and can pull its centre too, which comes out at −4.06 eV, so neither is given as a value.", "Within 1.5 eV of the Fermi level the density of states, per eV and atom and averaged over about 0.1 eV, is highest (0.83) at +1.45 eV. Unaveraged, it is under 0.002, as in a gap or a very light band, from about −2.79 to −0.84 eV."]}, "run_times": {"this_property": ["Our DFT code, r²SCAN+rVV10 single point with density of states, 2 runs (8 atoms, 200 k-points, 1,215-point k-mesh for the density of states): 35 to 37 s each on 16 vCPUs (AMD EPYC).", "Of these, the runs added for the analysis of the shells (methods run: r²SCAN+rVV10) used 9.3 vCPU-minutes.", "Of these, the runs added for the analysis of the Fermi level (methods run: r²SCAN+rVV10) used 9.9 vCPU-minutes.", "A calculation may also rest on runs that weren't added for it."]}}